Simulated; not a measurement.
{"formula": "P2Se5", "space_group": "P2_1/c", "property": "an insulator's optical gap, which is its quasiparticle gap less the exciton's binding", "method": {"name": "G₀W₀ with the Bethe–Salpeter equation, starting from the crystal as relaxed in r²SCAN+rVV10", "program": "dft", "as_run": ["Optical gap by G₀W₀ and the Bethe–Salpeter equation, in the DFT code, from r²SCAN's states on its structure from r²SCAN+rVV10. Spin–orbit coupling, phonons and the ions' screening are left out."], "by_quantity": ["optical gap: G₀W₀ and the Bethe–Salpeter equation, for the lowest exciton, which may be dark or indirect"], "in_general": "The lowest singlet exciton's binding energy is taken off G₀W₀'s gap from r²SCAN, which copper can make 1 eV too low. Spin–orbit coupling, phonons and the ions' screening are left out. The result missed 45 measured optical gaps above 3 eV by 0.4 eV on average, against HSE06's 0.8. It was 0.3 eV too high in d⁰ and f⁰ oxides under 5 eV, probably partly because our basis is incomplete, and averaged 0.3 too low above 5 eV. The DFT code calculates the quasiparticle levels and solves the equation. Our own scripts extrapolate both in k-points and basis, subtract the binding from the gap, and use the Wannier–Mott formula for an exciton that is too wide.", "caveats": ["No parameter was fitted to measurement, but r²SCAN is G₀W₀'s usual start here because it came nearest to measured gaps in tests, which may have included this crystal."]}, "notes": ["Optical gap by G₀W₀ and the Bethe–Salpeter equation, in the DFT code, from r²SCAN's states on its structure from r²SCAN+rVV10. Spin–orbit coupling, phonons and the ions' screening are left out."], "values": {"optical_gap_by_G₀W₀_and_the_Bethe–Salpeter_equation_in_eV": 1.96, "energy_of_the_lowest_direct_exciton_by_G₀W₀_and_the_Bethe–Salpeter_equation_in_eV": 1.97, "excess_of_the_least_direct_gap_over_the_band_gap_by_G₀W₀_before_the_exciton_in_eV": 0, "binding_energy_of_the_exciton_that_the_optical_gap_counts_in_eV": 0.35, "band_gap_by_G₀W₀_before_the_exciton_in_eV": 2.31, "is_found_to_have_a_dark_or_weak_lowest_exciton_with_no_bright_line_within_0.4_eV_(counted_as_no_if_its_brightness_isn't_calculated)": false}, "structure": {"cell": {"a": 6.954, "b": 20.427, "c": 5.768, "beta": 113.88}, "sites": [["P", "4e", 0.2228, 0.0475, 0.2989], ["P", "4e", 0.2289, 0.1661, 0.7131], ["Se", "4e", 0.0563, 0.692, 0.1417], ["Se", "4e", 0.0667, 0.6058, 0.432], ["Se", "4e", 0.2303, 0.055, 0.693], ["Se", "4e", 0.4906, 0.6916, 0.872], ["Se", "4e", 0.4885, 0.6053, 0.157]], "relaxed_in": "r²SCAN+rVV10", "starting_structure": "a measured one from the Crystallography Open Database"}, "notes_on_the_results": {"notes": ["Band gap by G₀W₀: 2.31 eV, direct, at a point near k = (0, 0, 0.45). Here k is in the reciprocal axes of the conventional cell.", "On r²SCAN's bands, all moved by one shift, the equation binds the lowest singlet exciton by 0.36 eV below the least direct gap, with an electronic permittivity of 6.28 in the random-phase approximation, after numerical corrections to the 0.35 and 0.35 eV that meshes of 15 and 24 k-points give. On G₀W₀'s own levels, by a run on a coarse mesh, that becomes 0.35 eV.", "The lowest singlet is dark, with an oscillator strength under 0.0001 per nm³. It sets the optical gap all the same, since it can still absorb a little, by itself or with a phonon. No bright line lies below the direct gap.", "Optical gap: 1.96 eV, with a numerical error of about 0.06 eV."], "on_the_method": {"uncertainty_of_the_calculation": {"optical gap": "0.06 eV"}}}, "run_times": {"this_calculation": ["G₀W₀@r²SCAN quasiparticle energies with their ground state, 2 runs (28 atoms): 25 s (2 k-points, 2,010 bands, 105 eV screening cutoff) and 55 s (4 k-points, 1,881 bands, 100 eV screening cutoff) on 16 vCPUs.", "G₀W₀@r²SCAN quasiparticle energies with their ground state, 3 runs (28 atoms): from 1.8 min (10 k-points, 1,881 bands, 100 eV screening cutoff) to 6.4 min (2 k-points, 7,312 bands, 260 eV screening cutoff) on 60 vCPUs (AMD EPYC), summing to 10 min.", "G₀W₀@r²SCAN quasiparticle energies with their ground state (28 atoms, 2 k-points, 1,881 bands, 100 eV screening cutoff): 77 s on 4 vCPUs (Intel Xeon).", "r²SCAN+rVV10 single point with band energies (28 atoms, 16 k-points, bands at 4 k-points): 38 s on 4 vCPUs (Intel Xeon 6975P-C).", "r²SCAN single point, 2 runs (28 atoms): 27 s (16 k-points) and 76 s (54 k-points) on 4 vCPUs (Intel Xeon 6975P-C).", "r²SCAN single point with band energies, 4 runs (28 atoms, 16 k-points): from 30 s (bands at 20 k-points) to 2.4 min (bands at 17 k-points) on 4 vCPUs, summing to 7.3 min.", "r²SCAN single point with band energies, 3 runs (28 atoms, 54 k-points): from 29 s (bands at 53 k-points) to 53 s (bands at 1 k-point) on 16 vCPUs, summing to 2.0 min.", "r²SCAN DFPT permittivity and Born charges with their ground state (28 atoms, 54 k-points, 360-point k-mesh for the field's response in a reduced basis): 14 min on 32 vCPUs (AMD EPYC).", "BSE@r²SCAN singlet and triplet excitons with their ground state and RPA screening, 4 runs (28 atoms, 19 valence and 12 conduction bands, 602 empty bands in the screening, 50 eV screening cutoff): from 5.2 min (15 k-points) to 14 min (24 k-points) on 16 vCPUs, summing to 35 min.", "BSE@r²SCAN singlet and triplet excitons with their ground state and RPA screening (28 atoms, 12 k-points, 56 valence and 47 conduction bands, 1,963 empty bands in the screening, 110 eV screening cutoff): 16 min on 32 vCPUs (AMD EPYC).", "BSE@G₀W₀@r²SCAN singlet exciton with its quasiparticle energies and ground state (28 atoms, 15 k-points, 19 valence and 12 conduction bands, 1,701 empty bands in the screening, 100 eV screening cutoff): 2.7 h on 16 vCPUs (Intel Xeon).", "Together these used 79 vCPU-hours."]}}